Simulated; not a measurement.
{"formula": "Ti5MnRu6", "space_group": "Immm", "property": "magnetocrystalline anisotropy and orbital moments", "method": {"name": "r²SCAN with spin–orbit coupling, in the projected form, by second variation, summed by tetrahedra", "program": "dft", "known_error": "On 20 ferromagnetic metals in our tests, given their measured structures and orders, it had the measured easy direction for 16 and the anisotropy constant within a factor of two for 10, but another order can reverse its sign. r²SCAN has no unique form for spins that can tilt. On 60 random magnets with small cells, in the DFT code but with smearing, older PAW data and coarser k-meshes, the spin–orbit part in its multicollinear form, which we trust less, differed from the projected form's by a median of 21%, and had the other sign for 6. In the projected form, second variation came within 10% of self-consistent runs for 56 of the 58 of those that had both."}, "notes": ["The anisotropy field is 2K/M, the magnetic hardness is √(K/μ₀M²), and the bound on the energy product is for a coercivity as large as that field.", "The anisotropy is for 0 K, and includes the dipolar energy. We haven't tested the orbital moments against measurements.", "An element's sites are numbered as they come in the structure.", "The remaining notes are on the crystal's structure and ground state.", "r²SCAN can give a metal moments that are too large, or that the real one lacks, and can choose the wrong order."], "structure": {"cell": {"a": 4.32, "b": 6.133, "c": 12.944}, "sites": [["Ti", "2a", 0, 0, 0], ["Ti", "4i", 0, 0, 0.3388], ["Ti", "4j", 0.5, 0, 0.1682], ["Mn", "2d", 0.5, 0, 0.5], ["Ru", "4h", 0, 0.2558, 0.5], ["Ru", "8l", 0, 0.2481, 0.1681]], "relaxed_in": "r²SCAN", "starting_structure": "a calculated one from the Alexandria database"}, "values": {"anisotropy_constant_MJ_per_m3": 0.14, "anisotropy_energy_meV_per_magnetic_atom": 0.15, "easy_axis": "a", "hard_axis": "b", "direction_is_clear_of_the_k_point_error": true, "anisotropy_field_T": 1.4, "magnetic_hardness_parameter": 1.62, "bound_on_the_energy_product_kJ_per_m3": 13, "spin_magnetisation_T": 0.26, "orbital_moments_μB": {"spins along a": {"Ti3": -0.001, "Mn": 0.027, "Ru1": -0.006, "Ru2": -0.005}, "spins along c": {"Ti3": -0.002, "Mn": 0.029, "Ru1": -0.008, "Ru2": -0.002}}}, "ground_state": {"method": "r²SCAN", "program": "dft", "energy_above_hull_meV_per_atom": 4, "magnetic_order": "ferromagnetic"}, "notes_on_the_results": {"notes": ["Spin–orbit coupling is added to the collinear state by second variation. In r²SCAN the spin moments within atomic spheres are Ti3 −0.05, Mn 3.72, Ru1 0.12, Ru2 0.03 μB.", "The easiest direction is a. Spins along c cost 0.150 meV per magnetic atom more, and along b, the hardest, 0.512. The barrier between the first two is K = 0.140 MJ/m³, to within about 0.050 from the k-points and how they are summed.", "In meV per magnetic atom, the energy along c less that along a is made of +0.112 from spin–orbit coupling in second variation with smearing, +0.009 from removing the smearing and +0.029 from the dipolar fields between the atoms (without a sample's shape). Half the change in each element's spin–orbit energy is Ti +0.001, Mn +0.014, Ru +0.096. That splits what two elements cause together equally between them, and would add up to the first part if second order were exact.", "Orbital moments are means over a site's atoms, projected on orthogonalised (Löwdin) atomic orbitals, in second variation, and positive where parallel to the atom's spin.", "The dipolar part is summed over the spin density of the run without spin–orbit coupling. It leaves out each atom's field on itself, taking an atom to be all the points that lie nearest to it.", "In its projected form, r²SCAN sees the spin density only along the direction that is being tested, so a tilt of the spins away from that direction has no exchange field.", "The finest k-mesh has 1,944 points. The directions' energies are summed on it by tetrahedra, which have no smearing but converge more slowly with the k-mesh. The density, the spin and orbital moments and the elements' shares have a Gaussian smearing of 0.1 eV. The PAW data and the cutoff, of 528 eV, are the defaults of the DFT code."]}, "run_times": {"this_property": ["r²SCAN single point (12 atoms, 243 k-points, spin-polarised): 22 s on 8 vCPUs (Intel Xeon).", "NumPy and SciPy, dipolar sum over the spin density: 6 s on 8 vCPUs (Intel Xeon).", "r²SCAN single point with force-theorem magnetic anisotropy, continued from the converged state (12 atoms, 243 k-points, 1,944-point k-mesh for the non-self-consistent bands, spin-polarised): 4.2 min on 8 vCPUs (Intel Xeon).", "Together these used 37 vCPU-minutes."]}}